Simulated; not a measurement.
{"formula": "Sr4Ta2O9", "space_group": "P6_3/m", "property": "point defect", "of": {"defect": "interstitial H"}, "method": {"name": "r²SCAN supercell at one k-point, searched from several starting structures in PBEsol, corrected for its size, and set against HSE06's band edges", "program": "VASP 6.6.1, with our DFT code for the band edges and the permittivity, and pydefect 0.10.1 for the correction", "known_error": "Hydrogen's levels were 0.07 eV from measured ones on average in eight semiconductors, though in wide gaps it came out deep where a shallow state is also seen; formation energies were 0.5 eV off for Schottky and Frenkel pairs, nearly all in halides, and a like calculation of neutral oxygen vacancies was 0.8 eV off."}, "notes": ["Charges from +1 to −1 were calculated, in a supercell of 90 atoms whose images lie 10.2 Å apart. There, at one mean-value k-point, away from Γ, VASP relaxed twelve defect structures with PBEsol, and then, with r²SCAN, the best at each charge that the defect held. A relaxation stops, often at its first step in the second functional, once it is predicted to gain under 4 meV more in the first or 8 meV in the second, and that gain is counted. One that runs out of steps may have up to 50 meV left. The size correction (after Kumagai and Oba) uses a static permittivity of 15 to 24 by axis.", "Only its likeliest places were calculated, so a lower one may have been missed. Only the nearest neighbours are listed, so longer bonds may be left out. In such a compound of Ta, HSE06's gap may be too wide as well as too narrow, and the levels' depths err with it. The edges' error also passes into the formation energies of charged states, and of those with a shallow or localised carrier.", "The remaining notes are on the crystal's structure and ground state.", "In a wide-gap oxide of Ti, V, Nb, Ta, Mo or W, the gap in r²SCAN is typically 0 to 15% below the measured edge of absorption, by our tests."], "structure": {"cell": {"a": 5.885, "c": 15.69}, "sites": [["Sr", "2a", 0, 0, 0.25], ["Sr", "2b", 0, 0, 0], ["Sr", "4f", "1/3", "2/3", 0.1375], ["Ta", "4f", "1/3", "2/3", 0.6548], ["O", "6h", 0.4495, 0.04, 0.25], ["O", "12i", 0.0823, 0.3506, 0.6029]], "relaxed_in": "r²SCAN", "starting_structure": "a calculated one from the Alexandria database"}, "values": {"host_band_gap_eV": 5.89, "stable_charges": [1, -1], "transition_levels": [{"charges": "+1/-1", "above_valence_band_eV": 3.79, "below_conduction_band_eV": 2.1}], "formation_energy_with_fermi_level_at_valence_band_top_eV": {"+1": -2.26, "-1": 5.33}, "formation_energy_with_fermi_level_in_mid_gap_eV": 0.69, "growth_for_these_energies": {"favours_the_defect": "most", "chemical_potentials_from_elements_at_0_K_eV": {"H": -0.71}, "in_equilibrium_with": ["H₂ gas at 1000 K and 1 bar"]}}, "ground_state": {"method": "r²SCAN", "program": "our DFT code", "energy_above_hull_meV_per_atom": 7, "magnetic_order": "none"}, "notes_on_the_results": {"notes": ["Aligned by the mean electrostatic potential, HSE06's valence-band top lies 0.75 eV below r²SCAN's, and its conduction-band bottom 0.26 eV above r²SCAN's, whose gap is 4.88 eV with the supercell's settings. These values leave out spin–orbit coupling, which narrows the ground state's gap by 0.03 eV. Unless it is said below, a deep level stays put while those edges move, so its depth changes by that edge's shift.", "The level (+1/−1) takes more than one electron at once (negative U), and there the charge 0 lies 1.02 eV higher.", "At a charge of +1, it has 1 O at 1.03 Å, and 2 O atoms have moved 0.6 to 0.8 Å towards it. At a charge of −1, it has 1 Ta at 1.93 Å and 1 Sr at 2.43 Å.", "With the Fermi level at the valence-band top, the formation energy is 2.56 eV at a charge of 0. By these runs that charge is never stable.", "H₂ is taken as no richer than at 1000 K and 1 bar, and all else is at 0 K. Steam and hydrogen's other gaseous compounds are counted only as solids at 0 K, so in a crystal that hydrogen reduces easily the true formation energy is higher. With the Fermi level less than 2.26 eV above the valence-band top, or less than 0.56 eV below the conduction-band bottom, its energy is below zero, so it would form until it had pushed the Fermi level back.", "The remaining notes are on the crystal's structure and ground state.", "The crystal lies 7 meV per atom above another structure of this formula, one from Alexandria in space group P2_1/c."]}, "run_times": {"this_property": ["Our DFT code, HSE06 single point with band energies (30 atoms, 32 k-points, bands at 2 k-points): 2.7 min on 16 vCPUs (AMD EPYC).", "Our DFT code, r²SCAN single point with band energies (30 atoms, 50 k-points, bands at 4 k-points): 17 s on 4 vCPUs (AMD EPYC).", "Our DFT code, r²SCAN DFPT Γ-point phonons, permittivity and Born charges with their ground state (30 atoms, 32 k-points, further k-points of its own for the field's response): 62 s on 16 vCPUs (AMD EPYC).", "pydefect, finite-size charge corrections, 12 runs: 2 to 3 s each on 4 vCPUs (AMD EPYC), summing to 30 s.", "Its runs, timed or not, include those on the perfect crystal, and any on an element, but not those behind its hull of competing phases."]}}